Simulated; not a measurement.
{"formula": "Fe3Pt5", "space_group": "Ibam", "property": "orbital make-up of the electronic states", "method": {"name": "r²SCAN, with Löwdin's projections of the states", "program": "our DFT code", "known_error": "In our tests on 61 crystals, our DFT code and VASP agreed within 0.05 eV on a centre and 1 point on a share nine times in ten, but another choice of orbitals often changes a share by 10 to 60% of itself, and typically moves a centre by 0.1 eV, or by 0.3 for an early metal's d and 0.7 for a metal's p."}, "notes": ["Our DFT code projects the states on free atoms' orbitals, made orthogonal by Löwdin's method, and our own script averages over energy, so counts and shares are approximate.", "A shell's centre is the mean energy of the middle 80% of its filled states, over all its element's atoms, and its marks are the means around their 10% and 90% points. Its count includes its share of the bonds, so a formally empty shell has one too.", "Energies are from the Fermi level, and states are counted down to −12 eV. A shell may have gaps between its marks, so its centre is a mean and needn't be a level. Weight in a distant band can pull a mark far out, and the centre too.", "Densities of states are of both spins, and are converged to about 5%, except beside narrow peaks and in dips. Those at the Fermi level are averaged over about 0.1 eV, so beside a steep edge they take in its tail.", "The rest of the states lies in shells that aren't named, such as most elements' outer s, or in no orbital, as between the atoms. Most metals' empty p shells aren't projected on, so their neighbours' counts and shares take in part of that weight.", "These states are calculated without spin–orbit coupling, which would split Pt 5d.", "The remaining notes are on the crystal's structure and ground state.", "r²SCAN puts the magnetic metals Cr, Fe and Co too low in energy beside many of their compounds, so one that has been made can seem unstable, most of all where that element is among its competing phases.", "r²SCAN can give a metal moments that are too large, or that the real one lacks, and can choose the wrong order."], "caution": "The crystal's structure or ground state is in some doubt; see the notes after the results.", "values": {"filled_shells": {"Fe 3d": {"electrons_per_atom": 6.4, "centre_eV": -3.8, "lower_mark_eV": -5.9, "upper_mark_eV": -1.2}, "Pt 5d": {"electrons_per_atom": 9.0, "centre_eV": -3.69, "lower_mark_eV": -6.2, "upper_mark_eV": -1.2}}, "states_at_the_fermi_level_per_eV_per_atom": 0.52, "mean_states_per_eV_per_atom_in_ranges_from_the_fermi_level": {"−1.5 to 0 eV": 0.83, "−0.3 to 0 eV": 0.39, "0 to 0.3 eV": 0.74, "0 to 1.5 eV": 0.99}, "shares_at_the_fermi_level_percent": {"Fe 3d": 48, "Pt 5d": 34, "the rest": 18}, "states_at_the_fermi_level_per_eV_per_atom_of_its_element": {"Fe 3d": 0.68, "Pt 5d": 0.28}}, "structure": {"cell": {"a": 5.435, "b": 10.846, "c": 7.816}, "sites": [["Fe", "4a", 0, 0, 0.25], ["Fe", "8j", 0.2296, 0.3645, 0], ["Pt", "4b", 0.5, 0, 0.25], ["Pt", "8g", 0, 0.2449, 0.25], ["Pt", "8j", 0.2263, 0.1112, 0]], "relaxed_in": "r²SCAN", "starting_structure": "a calculated one, made by putting other elements into a structure from the Materials Project or the Crystallography Open Database and relaxing it with the learned potential PET-OMat"}, "ground_state": {"method": "r²SCAN", "program": "our DFT code", "energy_above_hull_meV_per_atom": 14, "magnetic_order": "ferromagnetic"}, "notes_on_the_results": {"notes": ["Within 1.5 eV of the Fermi level the density of states, per eV and atom and averaged over about 0.1 eV, is highest (1.43) at +1.40 eV. Within 1.5 eV of the Fermi level it is lowest (0.37) at −0.20 eV.", "The remaining notes are on the crystal's structure and ground state.", "Another structure of this formula, one from Alexandria in space group Cmmm, lies 13 meV per atom below the crystal."]}, "run_times": {"this_property": ["Our DFT code, r²SCAN single point with density of states (16 atoms, 8×8×8 k-mesh, 15×15×15 k-mesh for the density of states, spin-polarised): 9.2 min on 16 vCPUs (AMD EPYC)."]}}